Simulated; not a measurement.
{"formula": "MnCoNiSn", "space_group": "F-43m", "property": "magnetocrystalline anisotropy and orbital moments", "method": {"name": "r²SCAN with spin–orbit coupling, by second variation with a local stand-in for r²SCAN's exchange–correlation kernel in the spins' response", "program": "dft", "known_error": "On 20 ferromagnetic metals in our tests, given their measured structures and orders, it had the measured easy direction for 15 and the anisotropy constant within a factor of two for 10, but another order can reverse its sign."}, "notes": ["The finest k-mesh has 5,832 points, with 44 empty bands and a smearing of 0.1 eV.", "By its cubic symmetry the crystal has no anisotropy of second order.", "The remaining notes are on the crystal's structure and ground state.", "r²SCAN can give a metal moments that are too large, or that the real one lacks, and can choose the wrong order."], "caution": "Some of these results are doubtful; see the notes after them.", "structure": {"cell": {"a": 6.037}, "sites": [["Mn", "4a", 0, 0, 0], ["Co", "4c", 0.25, 0.25, 0.25], ["Ni", "4d", 0.75, 0.75, 0.75], ["Sn", "4b", 0.5, 0.5, 0.5]], "relaxed_in": "r²SCAN", "starting_structure": "a calculated one from the Alexandria database"}, "values": {"anisotropy_constant_MJ_per_m3": null}, "ground_state": {"method": "r²SCAN", "program": "dft", "energy_above_hull_meV_per_atom": 0, "magnetic_order": "ferromagnetic"}, "notes_on_the_results": {"notes": ["The cell in which it was calculated lacks the crystal's cubic symmetry, so the constant below is only that cell's error, and isn't given as a value.", "Spin–orbit coupling is added to the collinear state by second variation. In r²SCAN the spin moments within atomic spheres are Mn 3.79, Co 1.59, Ni 0.65 μB. The net spin moment gives μ₀M = 1.26 T. The magnetic atoms are taken to be those of Mn, Co and Ni.", "The spins come out lying in the plane at right angles to c. Along c they cost 0.0000 meV per magnetic atom more, so K = −0.0002 MJ/m³, to within about 0.0068 from the k-points and their smearing. K is too near its error, so which direction is easier isn't settled.", "In meV per magnetic atom, the energy along a less that along c is made of +0.0000 from spin–orbit coupling in second variation and +0.0000 from the dipolar fields of every atom's moment (without a sample's shape). Half the change in each element's spin–orbit energy is Mn +0.0000, Co +0.0000, Ni +0.0000, Sn +0.0000. That splits what two elements cause together equally between them, and would add up to the first part if second order were exact.", "Orbital moments within atomic spheres, in second variation, with the spins along c and then along a, and positive where parallel to the atom's spin: Mn 0.012 and 0.012; Co 0.051 and 0.051; Ni 0.033 and 0.033 μB.", "The anisotropy field 2|K|/M would be 0.0003 T, but no field, magnetic hardness or energy product is given as a value, since K's sign isn't settled.", "The DFT code's own check of how the spins respond is poor here, so second variation may be far off a self-consistent result.", "The remaining notes are on the crystal's structure and ground state.", "The crystal's relaxation began in space group I-4m2 with 4 atoms in the primitive cell, and ended within 0.03 Å of the higher symmetry of space group F-43m."]}, "run_times": {"this_property": ["r²SCAN single point with force-theorem magnetic anisotropy, 2 runs (4 atoms, 9×9×9 k-mesh, spin-polarised): 62 s and 2.7 min (18×18×18 k-mesh for the non-self-consistent bands) on 4 vCPUs (Intel Xeon).", "pymatgen, Ewald sums of magnetic dipoles: 1 s on 4 vCPUs (AMD EPYC).", "Together these used 15 vCPU-minutes."]}}